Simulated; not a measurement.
{"formula": "PtSc6S4", "space_group": "Cmcm", "property": "band gap", "method": {"name": "HSE06, without phonons or spin–orbit coupling, but for the values that name the coupling", "program": "dft", "known_error": "In our tests HSE06 closed several narrow gaps, of up to 0.3 eV, and an optical one of 0.75 eV. A zero can also be false where the real crystal has a lower symmetry."}, "notes": ["The calculation keeps the crystal's symmetry, so it could miss a gap that needs orbitals or charges to order, or atoms to pair."], "values": {"band_gap_eV": 0.0, "band_gap_with_spin_orbit_eV": 0.0}, "structure": {"cell": {"a": 3.62, "b": 12.103, "c": 18.775}, "sites": [["Pt", "4c", 0, 0.1668, 0.25], ["Sc", "4a", 0, 0, 0], ["Sc", "4c", 0, 0.8317, 0.25], ["Sc", "8f", 0, 0.273, 0.0902], ["Sc", "8f", 0, 0.4438, 0.6659], ["S", "8f", 0, 0.086, 0.6241], ["S", "8f", 0, 0.3594, 0.5394]], "relaxed_in": "r²SCAN", "starting_structure": "a calculated one from the Alexandria database"}, "ground_state": {"method": "r²SCAN", "program": "dft", "energy_above_hull_meV_per_atom": 8, "band_gap_eV": 0.0, "band_gap_with_spin_orbit_eV": 0.0, "magnetic_order": "none"}, "notes_on_the_results": {"notes": ["When HSE06 is made self-consistent with spin–orbit coupling, there is still no gap."]}, "run_times": {"this_property": ["HSE06 single point with band energies (22 atoms, 54 k-points, bands at 13 k-points): 76 s on 32 vCPUs (Intel Xeon).", "HSE06 single point (22 atoms, 54 k-points): 79 s on 32 vCPUs (Intel Xeon).", "r²SCAN+SOC single point with band energies (22 atoms, 96 k-points, with a search for the band edges over many further k-points): 1.7 min on 16 vCPUs (Intel Xeon).", "HSE06+SOC single point with band energies (22 atoms, 54 k-points, bands at 3 k-points): 46 min on 8 vCPUs (Intel Xeon).", "Together these used 8.0 vCPU-hours."]}}